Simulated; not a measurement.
{"material": "amorphous SiO₂/largely crystalline HfO₂ with an oxide layer of 50% Ac and 50% Ge", "family": "dipole layers between amorphous silica and largely crystalline hafnia", "design": {"dopant": "Ge", "codopant": "Ac", "share": 50}, "added_cations_1e14_per_cm2": {"Ac": 3.63, "Ge": 3.63}, "method": "Learned potentials made this structure. NEP89 quenched the two films, and PET-MAD relaxed them, and then, with every mass set to 25 u, melted the middle of the stack at 5000 K, held it at 3200 K for 4.5 ps, cooled it to 1400 K in 9 ps and then to 100 K, and relaxed it. r²SCAN at 500 eV (PAW, Γ point, dipole correction) then relaxed it for up to 12 steps, towards 0.12 eV/Å. Atoms tagged 0 stayed where the potentials put them, and those tagged 2 moved as one body. The undoped stacks' and crystalline oxides' values were calculated beforehand in the DFT code, with the same PAW files. A threshold shift is the vacuum step of a blank, which is the same stack with a layer of HfO₂, less this stack's.", "check_against_measurements": "This method missed its check: for six elements, differences between mean shifts were 0.32 V off, where 0.25 was allowed and predicting no change gives 0.44. That supports a large change's direction, and not its size. The other quantities are unchecked. No measured shift was compared for Ac. No measured shift was compared for Ge.", "limits": "There is no silicon channel, gate metal or fixed charge, and the layer was put at the interface by hand. The potentials have no explicit long-range electrostatics. PET-MAD's energies favour large dipoles more than r²SCAN's do, so it probably exaggerates differences between layers. The slab's free faces can set its gap. The melt's height is fixed by an assumed volume for each oxide, which the added thickness mostly repeats.", "note": "This is one small glass. Its step scatters from glass to glass by 0.6 to 1.2 V, depending on the layer, so only the mean of many is a prediction. A state's shares are as the DFT code divides it among the atoms, and another division would give other shares.", "zero_of_the_shifts": "The blank only adds HfO₂ to HfO₂, which should shift nothing, yet its vacuum step lies 0.26 ± 0.05 V from that of the stack with no layer, for an unknown cause. So the zero of these shifts is unsure by about that much, and those from the blank were mostly more negative than the measured ones.", "threshold_shift_of_all_cells_V": {"mean": -0.442, "standard_error": 0.082, "cells": 124, "mean_from_the_stack_with_no_layer": -0.177}, "r2SCAN": {"vacuum_step_hafnia_less_silica_eV": -1.824, "slab_gap_eV": 3.958, "highest_filled_state_shares": {"O": 0.95, "Si": 0.03, "Hf": 0.0, "Ac": 0.01, "Ge": 0.0}, "lowest_empty_state_shares": {"O": 0.47, "Si": 0.0, "Hf": 0.46, "Ac": 0.01, "Ge": 0.06}, "threshold_shift_V": 0.033, "largest_force_left_eV_per_angstrom": 0.139, "dopants": {"Ac": {"effective_coordination_number": 5.55, "oxygen_bond_angstrom": 2.543, "share_of_its_oxygens_on_Si": 0.39, "share_of_its_oxygens_on_Hf": 0.48}, "Ge": {"effective_coordination_number": 4.65, "oxygen_bond_angstrom": 1.815, "share_of_its_oxygens_on_Si": 0.11, "share_of_its_oxygens_on_Hf": 0.72}}, "Si_O_Si_bridges": 43, "oxygens_on_one_Si": 10, "O_O_bonds": 0}, "structure_from_the_learned_potentials": {"cell_angstrom": [10.5, 10.5, 30.0], "elements": "O O Si O Si O Si O O O O Si O Si O O Si O O O O O O Si O O O O Si O O O Si Si Si O O Si O O Si O Si O O Si Si O O Si O Si Si O Si Si O O O O O O O O O O O Si O O Si Si Hf O O Hf O Hf Hf O O O O O O Hf O Hf O O O O O Hf Hf O Hf Hf O O Hf Hf O O Hf Hf Hf O O Hf O Hf O O O O O O Hf Hf O O O Hf O Hf O O O O O O O O O O O O Hf O O O Hf Hf O Ac O O Ge O Ge O Ac O O O O Ac O O Ge O O Ge Ac O", "tags": "1110001100010010101011111100111101111010010011000101000010111001101101012222221122122222112122221221112112112121112222121212112111211111211211211111111111111111111111", "positions_angstrom": [[6.685, 3.869, 11.057], [3.286, 9.466, 15.497], [2.227, 7.42, 11.316], [10.055, 2.446, 9.191], [4.059, 4.326, 6.241], [10.076, 6.903, 8.033], [3.543, 7.882, 15.781], [0.393, 1.869, 13.551], [9.13, 8.247, 6.154], [6.52, 6.773, 7.996], [8.006, 0.011, 6.086], [5.792, 0.092, 12.247], [5.602, 4.932, 6.175], [1.937, 6.441, 5.933], [1.402, 7.52, 9.959], [5.473, 0.71, 6.823], [5.123, 6.606, 10.716], [7.048, 4.171, 8.228], [7.96, 9.268, 17.069], [9.766, 10.467, 7.939], [8.996, 0.242, 10.342], [5.464, 7.981, 9.976], [2.384, 8.898, 12.036], [3.51, 10.079, 12.269], [4.884, 2.871, 9.302], [9.488, 8.823, 12.195], [3.003, 5.303, 5.395], [2.064, 6.485, 7.558], [1.654, 2.018, 12.566], [6.217, 6.342, 11.869], [2.072, 3.396, 9.4], [4.645, 7.76, 17.0], [3.913, 1.186, 6.667], [8.487, 9.359, 11.079], [6.025, 4.016, 9.556], [5.645, 4.65, 13.663], [1.42, 6.406, 12.296], [9.46, 9.825, 6.449], [5.145, 5.368, 9.704], [7.665, 1.368, 8.281], [1.809, 9.397, 6.19], [8.1, 8.127, 10.018], [6.841, 5.403, 7.172], [6.835, 9.361, 8.199], [7.074, 9.795, 11.773], [0.718, 2.982, 10.161], [6.793, 7.977, 9.055], [0.389, 10.054, 5.665], [3.007, 0.001, 5.958], [5.28, 5.679, 14.948], [3.948, 2.685, 5.949], [3.405, 2.991, 8.606], [1.074, 7.456, 8.394], [0.328, 6.162, 5.628], [9.141, 1.09, 8.955], [9.542, 6.713, 6.506], [2.05, 7.268, 15.986], [3.537, 4.511, 7.722], [4.534, 0.13, 11.11], [4.272, 6.943, 14.615], [3.647, 6.728, 11.282], [3.166, 1.264, 8.113], [1.465, 8.93, 7.753], [0.312, 4.255, 11.118], [4.767, 9.679, 13.252], [2.218, 7.992, 5.428], [2.221, 3.581, 12.683], [6.757, 4.887, 12.369], [8.254, 5.712, 6.393], [1.13, 1.72, 11.084], [6.946, 0.243, 7.329], [1.049, 4.787, 12.494], [9.809, 8.775, 24.168], [2.805, 2.277, 22.599], [8.054, 4.681, 24.594], [8.057, 0.867, 23.079], [9.803, 2.28, 22.596], [4.556, 0.867, 23.082], [6.655, 7.815, 17.118], [0.354, 3.377, 20.01], [2.805, 7.525, 22.582], [1.057, 9.919, 24.6], [1.269, 8.872, 20.606], [8.06, 9.924, 24.6], [9.807, 4.998, 22.78], [6.308, 8.776, 24.172], [6.306, 10.252, 22.79], [1.058, 6.113, 23.062], [8.851, 3.744, 17.873], [6.956, 2.785, 15.976], [4.554, 9.923, 24.605], [9.728, 6.378, 18.906], [9.812, 7.526, 22.58], [2.807, 3.531, 24.18], [6.306, 3.534, 24.176], [8.055, 2.238, 24.551], [2.477, 2.757, 20.47], [9.805, 3.532, 24.178], [9.808, 10.252, 22.784], [8.098, 8.777, 20.44], [4.502, 10.389, 19.122], [8.167, 5.149, 19.374], [4.558, 2.236, 24.556], [4.42, 3.409, 20.411], [6.205, 7.787, 20.463], [1.057, 0.866, 23.078], [0.467, 2.943, 17.9], [1.024, 6.373, 21.014], [1.057, 7.477, 24.538], [9.969, 7.732, 20.475], [1.057, 4.675, 24.596], [0.679, 6.571, 17.341], [8.163, 1.051, 20.959], [4.416, 0.884, 17.233], [6.307, 4.999, 22.774], [8.06, 7.483, 24.533], [6.302, 2.278, 22.595], [2.809, 4.996, 22.782], [2.736, 7.464, 20.479], [8.057, 6.116, 23.06], [2.349, 6.644, 18.683], [4.558, 4.68, 24.596], [8.01, 6.32, 20.969], [2.806, 8.774, 24.17], [6.941, 1.399, 18.63], [8.225, 10.128, 18.896], [1.052, 2.232, 24.553], [4.603, 6.342, 20.796], [9.738, 1.285, 18.953], [2.892, 0.999, 19.816], [6.309, 7.529, 22.581], [2.792, 0.913, 12.889], [6.446, 3.926, 18.717], [5.23, 0.847, 20.743], [4.34, 8.793, 20.403], [2.401, 3.447, 18.563], [4.56, 7.482, 24.533], [2.714, 9.582, 18.201], [6.277, 2.5, 20.502], [2.807, 10.25, 22.786], [10.124, 2.364, 16.066], [1.35, 1.041, 17.56], [4.557, 6.115, 23.061], [1.066, 10.456, 19.306], [10.051, 9.134, 18.852], [0.1, 8.086, 14.084], [0.355, 10.069, 15.235], [0.301, 4.955, 13.868], [0.629, 1.251, 15.18], [9.727, 6.883, 15.981], [7.346, 2.783, 17.628], [2.425, 1.51, 15.432], [4.176, 5.036, 18.343], [4.562, 4.621, 15.951], [0.758, 1.158, 20.994], [6.043, 1.465, 13.021], [8.214, 3.507, 20.577], [8.993, 4.562, 15.189], [0.68, 4.708, 16.953], [6.642, 6.318, 15.655], [2.828, 0.236, 16.721], [6.718, 6.6, 18.727], [8.166, 4.911, 13.045], [9.612, 2.19, 20.673], [4.843, 2.271, 14.815], [6.219, 9.203, 18.83]]}, "structure_after_r2SCAN": {"cell_angstrom": [10.5, 10.5, 30.0], "elements": "O O Si O Si O Si O O O O Si O Si O O Si O O O O O O Si O O O O Si O O O Si Si Si O O Si O O Si O Si O O Si Si O O Si O Si Si O Si Si O O O O O O O O O O O Si O O Si Si Hf O O Hf O Hf Hf O O O O O O Hf O Hf O O O O O Hf Hf O Hf Hf O O Hf Hf O O Hf Hf Hf O O Hf O Hf O O O O O O Hf Hf O O O Hf O Hf O O O O O O O O O O O O Hf O O O Hf Hf O Ac O O Ge O Ge O Ac O O O O Ac O O Ge O O Ge Ac O", "tags": "1110001100010010101011111100111101111010010011000101000010111001101101012222221122122222112122221221112112112121112222121212112111211111211211211111111111111111111111", "positions_angstrom": [[6.667, 3.771, 11.036], [2.96, 8.633, 15.575], [2.143, 7.313, 11.346], [10.055, 2.446, 9.191], [4.059, 4.326, 6.241], [10.076, 6.903, 8.033], [3.127, 7.048, 15.884], [0.317, 1.539, 13.636], [9.13, 8.247, 6.154], [6.52, 6.773, 7.996], [8.006, 0.011, 6.086], [5.769, -0.019, 12.203], [5.602, 4.932, 6.175], [1.937, 6.441, 5.933], [1.326, 7.45, 9.977], [5.473, 0.71, 6.823], [5.079, 6.525, 10.741], [7.048, 4.171, 8.228], [7.546, 8.387, 17.17], [9.766, 10.467, 7.939], [8.962, 0.216, 10.336], [5.507, 7.904, 10.041], [2.366, 8.793, 12.013], [3.46, 9.95, 12.261], [4.895, 2.836, 9.26], [9.462, 8.672, 12.141], [3.003, 5.303, 5.395], [2.064, 6.485, 7.558], [1.532, 1.854, 12.624], [6.045, 6.166, 11.981], [2.104, 3.326, 9.455], [4.231, 6.86, 17.107], [3.913, 1.186, 6.667], [8.492, 9.297, 11.053], [6.031, 3.976, 9.543], [5.397, 4.2, 13.548], [1.358, 6.28, 12.354], [9.46, 9.825, 6.449], [5.157, 5.326, 9.688], [7.665, 1.368, 8.281], [1.809, 9.397, 6.19], [8.129, 8.096, 9.96], [6.841, 5.403, 7.172], [6.835, 9.361, 8.199], [7.049, 9.664, 11.76], [0.725, 2.925, 10.178], [6.793, 7.977, 9.055], [0.389, 10.054, 5.665], [3.007, 0.001, 5.958], [4.935, 4.987, 14.927], [3.948, 2.685, 5.949], [3.413, 2.978, 8.599], [1.074, 7.456, 8.394], [0.328, 6.162, 5.628], [9.141, 1.09, 8.955], [9.542, 6.713, 6.506], [1.638, 6.454, 16.106], [3.537, 4.511, 7.722], [4.499, -0.059, 11.095], [3.859, 6.203, 14.662], [3.56, 6.625, 11.203], [3.166, 1.264, 8.113], [1.465, 8.93, 7.753], [0.296, 4.193, 11.11], [4.707, 9.662, 13.317], [2.218, 7.992, 5.428], [2.054, 3.413, 12.807], [6.573, 4.677, 12.426], [8.254, 5.712, 6.393], [1.04, 1.644, 11.116], [6.946, 0.243, 7.329], [0.961, 4.656, 12.537], [9.401, 7.729, 24.247], [2.398, 1.231, 22.678], [7.646, 3.635, 24.673], [7.65, -0.179, 23.158], [9.396, 1.234, 22.675], [4.148, -0.179, 23.161], [6.248, 6.93, 17.214], [0.021, 2.346, 20.104], [2.398, 6.479, 22.662], [0.649, 8.873, 24.679], [0.887, 7.848, 20.65], [7.652, 8.878, 24.679], [9.4, 3.952, 22.859], [5.9, 7.73, 24.251], [5.898, 9.206, 22.869], [0.651, 5.067, 23.141], [8.545, 2.803, 17.938], [6.71, 1.917, 16.036], [4.146, 8.877, 24.684], [9.369, 5.388, 19.01], [9.404, 6.48, 22.659], [2.4, 2.485, 24.26], [5.899, 2.488, 24.255], [7.647, 1.192, 24.63], [2.122, 1.756, 20.537], [9.398, 2.486, 24.257], [9.401, 9.206, 22.863], [7.712, 7.748, 20.548], [4.086, 9.368, 19.209], [7.799, 4.171, 19.432], [4.151, 1.19, 24.635], [4.058, 2.397, 20.487], [5.813, 6.766, 20.541], [0.649, -0.18, 23.157], [0.138, 2.003, 17.948], [0.624, 5.351, 21.11], [0.649, 6.431, 24.617], [9.59, 6.734, 20.554], [0.65, 3.629, 24.675], [0.294, 5.629, 17.39], [7.775, 0.019, 21.036], [4.062, -0.046, 17.411], [5.899, 3.953, 22.853], [7.652, 6.437, 24.612], [5.894, 1.232, 22.674], [2.401, 3.95, 22.861], [2.344, 6.427, 20.552], [7.65, 5.07, 23.139], [1.971, 5.623, 18.77], [4.151, 3.634, 24.675], [7.581, 5.271, 21.057], [2.399, 7.728, 24.249], [6.63, 0.456, 18.696], [7.833, 9.153, 19.019], [0.645, 1.186, 24.632], [4.203, 5.309, 20.878], [9.365, 0.296, 19.017], [2.492, -0.033, 19.968], [5.901, 6.483, 22.66], [2.752, 0.808, 12.872], [6.095, 2.952, 18.776], [4.87, -0.161, 20.796], [3.934, 7.76, 20.486], [2.061, 2.426, 18.635], [4.153, 6.436, 24.612], [2.315, 8.62, 18.267], [5.908, 1.495, 20.56], [2.399, 9.204, 22.866], [9.865, 1.456, 16.086], [0.998, 0.087, 17.634], [4.15, 5.069, 23.14], [0.678, 9.456, 19.356], [9.645, 8.144, 18.937], [-0.614, 7.31, 14.059], [0.071, 9.342, 15.002], [0.055, 4.773, 13.822], [0.428, 0.497, 15.086], [9.301, 5.911, 16.129], [7.048, 1.84, 17.695], [2.174, 0.679, 15.524], [3.82, 4.06, 18.349], [4.272, 3.83, 15.868], [0.326, 0.093, 21.084], [6.024, 1.356, 12.953], [7.862, 2.482, 20.625], [8.832, 3.656, 15.122], [0.383, 3.764, 16.968], [6.265, 5.602, 15.685], [2.492, -0.632, 16.803], [6.344, 5.627, 18.784], [7.946, 4.768, 13.192], [9.24, 1.167, 20.732], [4.606, 1.531, 14.834], [5.839, 8.235, 18.974]]}, "run_times": ["melt and quench of 2 cells with the learned potential PET-MAD, 64 runs (166 atoms): 2,563 to 6,130 s each on 4 vCPUs (AMD EPYC, Intel Xeon).", "r²SCAN relaxation, 128 runs (166 atoms): 280 to 3,673 s each on 16 vCPUs (AMD EPYC, Intel Xeon).", "HSE06 single point, 4 runs (166 atoms): 729 to 1,142 s each on 16 vCPUs (AMD EPYC)."]}